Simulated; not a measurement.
{"formula": "Au4In3Sn", "space_group": "Pmm2", "property": "orbital make-up of the electronic states", "method": {"name": "r²SCAN, with Löwdin's projections of the states", "program": "our DFT code", "known_error": "In our tests on 61 crystals, our DFT code and VASP agreed within 0.05 eV on a centre and 1 point on a share nine times in ten, but another choice of orbitals often changes a share by 10 to 60% of itself, and typically moves a centre by 0.1 eV, or by 0.3 for an early metal's d and 0.7 for a metal's p."}, "notes": ["Our DFT code projects the states on free atoms' orbitals, made orthogonal by Löwdin's method, and our own script averages over energy, so counts and shares are approximate.", "A shell's centre is the mean energy of the middle 80% of its filled states, over all its element's atoms, and its marks are the means around their 10% and 90% points. Its count includes its share of the bonds, so a formally empty shell has one too.", "Energies are from the Fermi level, and states are counted down to −12 eV, or −17 for In 5s, In 5p, Sn 5s and Sn 5p. A shell may have gaps between its marks, so its centre is a mean and needn't be a level. Weight in a distant band can pull a mark far out, and the centre too.", "Densities of states are of both spins, and are converged to about 5%, except beside narrow peaks and in dips. Those at the Fermi level are averaged over about 0.1 eV, so beside a steep edge they take in its tail.", "The rest of the states lies in shells that aren't named, such as most elements' outer s, or in no orbital, as between the atoms. Most metals' empty p shells aren't projected on, so their neighbours' counts and shares take in part of that weight.", "These states are calculated without spin–orbit coupling, which would split Au 5d, In 5p and Sn 5p."], "structure": {"cell": {"a": 3.735, "b": 4.277, "c": 10.633}, "sites": [["Au", "1a", 0, 0, 0], ["Au", "1b", 0, 0.5, 0.1875], ["Au", "1c", 0.5, 0, 0.5039], ["Au", "1d", 0.5, 0.5, 0.6859], ["In", "1a", 0, 0, 0.7353], ["In", "1b", 0, 0.5, 0.4497], ["In", "1c", 0.5, 0, 0.2409], ["Sn", "1d", 0.5, 0.5, 0.949]], "relaxed_in": "r²SCAN", "starting_structure": "a calculated one from the Materials Project"}, "values": {"filled_shells": {"Au 5d": {"electrons_per_atom": 9.6, "centre_eV": -5.01, "lower_mark_eV": -6.3, "upper_mark_eV": -3.7}, "In 5s": {"electrons_per_atom": 1.4, "centre_eV": -5.24, "lower_mark_eV": -8.5, "upper_mark_eV": -1.0}, "In 5p": {"electrons_per_atom": 2.0, "centre_eV": -3.95, "lower_mark_eV": -8.0, "upper_mark_eV": -0.6}, "Sn 5s": {"electrons_per_atom": 1.7, "centre_eV": -6.97, "lower_mark_eV": -9.9, "upper_mark_eV": -1.6}, "Sn 5p": {"electrons_per_atom": 2.5, "centre_eV": -3.78, "lower_mark_eV": -7.4, "upper_mark_eV": -0.6}}, "states_at_the_fermi_level_per_eV_per_atom": 0.3, "mean_states_per_eV_per_atom_in_ranges_from_the_fermi_level": {"−1.5 to 0 eV": 0.33, "−0.3 to 0 eV": 0.3, "0 to 0.3 eV": 0.29, "0 to 1.5 eV": 0.34}, "shares_at_the_fermi_level_percent": {"In 5p": 38, "Sn 5p": 18, "In 5s": 13, "Au 5d": 12, "Sn 5s": 4, "the rest": 16}, "states_at_the_fermi_level_per_eV_per_atom_of_its_element": {"Au 5d": 0.07, "In 5s": 0.11, "In 5p": 0.31, "Sn 5s": 0.086, "Sn 5p": 0.43}}, "ground_state": {"method": "r²SCAN", "program": "our DFT code", "energy_above_hull_meV_per_atom": 20, "magnetic_order": "none"}, "notes_on_the_results": {"notes": ["Within 1.5 eV of the Fermi level the density of states, per eV and atom and averaged over about 0.1 eV, is highest (0.41) at +1.45 eV. Within 1.5 eV of the Fermi level it is lowest (0.29) at +0.30 eV."]}, "run_times": {"this_property": ["Our DFT code, r²SCAN single point with density of states (8 atoms, 320 k-points, 1,890-point k-mesh for the density of states): 40 s on 16 vCPUs (AMD EPYC)."]}}